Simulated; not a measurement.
{"step": "Ta(CH3)* + H* → Ta* + CH4*", "face": "TaSi₂(10-12)", "about": "Part of a network of reactions for the thermal atomic layer deposition of TaSi2 on itself. The slab was cut from the crystal at rev-vdW-DF2's lattice (a = 4.800, c = 6.586 Å), and is 7.6 Å thick, with its lowest 52% of atoms held and Si outermost. In rev-vdW-DF2 it had the lowest surface energy of 24 endings of 6 low-index faces that aren't polar, each in its smallest cell, at chemical potentials midway between those of the film's equilibria with its two neighbouring solids. In rev-vdW-DF2's tests of this slab with Cl, CO and an adatom, a finer k-mesh than the energies' moved an energy of adsorption by up to 0.009 eV (0.6%), a wider cell (where the site was the same) by 0.01 eV (0.7%), and more held layers by 0.06 eV (3.8%), where the percentages are of those energies' mean size.", "method": "Plane-wave PAW DFT in our DFT code. rev-vdW-DF2 made the structures and vibrations, from starts that learned potentials proposed, and r²SCAN+rVV10, optB88-vdW and RPBE are single points on those structures. optB88-vdW is close kin to rev-vdW-DF2, so their agreement shows little, and RPBE has no dispersion, so it binds large fragments too weakly. A star marks what is adsorbed. Each fragment is alone in its cell on a clean face, where a film that grows is crowded and rough. Energies are electronic, with no zero-point energy unless they say so. The slab is Ta27Si60, with its lowest 45 atoms held, in a cell of 1.53 nm² by 25 Å, with a dipole correction. Its k-mesh is 2×2 shifted for structures and 3×3 shifted for energies, which are extrapolated from a Gaussian smearing of 0.2 eV. Each energy had a search for lower electronic states. rev-vdW-DF2's also tested for a magnet, and the other methods have spin only where it found one. Wavenumbers are with the slab held still, so by the reduced mass the stretch of a bond to one of its atoms is too low, by up to about half where that atom is much the lighter. Reactants and products are each at their lowest found, and apart, from runs that aren't among those timed here. Atoms count as bonded within 1.22 times the sum of their covalent radii plus 0.1 Å, and hollows of different stacking aren't told apart.", "search": "The learned potential PET-MAD began 36 scans and 80 guesses with the bonds half made, and refined the lowest, which it also tried at 24 other places. Another learned potential climbed from 32 copies of the lowest tops. DFT tried 2 of the lowest paths, and a lower one may exist. Moves between sites and conformers are taken to be faster than the step. One calculator jumped between all these structures, which is the likely cause of any warning on its trajectory's energy.", "known_errors": ["Against 15 barriers of small molecules on Ru, Rh, Ir and NiAl, derived from measurements (three are those of functionals that match molecular beams, one of them RPBE), the mean absolute error was 0.41 eV (46% of the mean size) in rev-vdW-DF2, 0.50 (55%) in r²SCAN+rVV10, 0.35 (39%) in optB88-vdW and 0.16 (18%) in RPBE. On average rev-vdW-DF2 put the 7 from the gas 0.56 eV (77%) too low, the 5 splittings on the surface 0.29 eV (31%) too low and the 3 recombinations 0.28 eV (22%) too high. In rev-vdW-DF2, 29 differences between them of over 0.2 eV (0.87 on average) were 58% off, and 86% had the right sign. So rev-vdW-DF2 missed our pass mark (0.2 eV and 25%, with differences under 50% off and 85% right in sign). RPBE met it. Trends between faces are barely tested. No measured case had a halogen, a precursor or a large ligand, or was on Mo or a silicide.", "In all 26 whole reactions that were checked against tabulated enthalpies (of metal halides, carbonyls and RuO₄), all four methods put the way from the gaseous precursor to the film too far uphill, by a mean 1.6 to 1.9 eV a molecule (47% to 57% of the mean size). Their spread doesn't show this error, and how it's shared among the steps is unknown.", "A random 162 steps were searched again on PET-MAD alone, about three times as hard and from another seed. In rev-vdW-DF2 its top was over 0.1 eV lower (about 14% of a typical barrier) in 24, and that much higher in 11. Only 10 of the lower ones were converged saddles that lead to the products, and those were at most 0.5 eV lower.", "As a test of the program alone, VASP made r²SCAN+rVV10 single points on the same structures for 1099 steps of smaller fragments without spin. Its barriers differed from our DFT code's by a mean 0.004 eV (0.6% of their mean size), and by at most 0.03."], "outcome": "The top is a saddle that was converged on DFT's forces, with a negative curvature along its mode. DFT relaxations from its two sides gave the structures before and after it. Those could stop at 0.05 eV/Å, so either may be a shelf and no true minimum. It's the highest point of a path of several stages, not all of which DFT followed.", "top_above_the_reactants_eV": {"rev-vdW-DF2": 0.95, "r²SCAN+rVV10": 1.06, "optB88-vdW": 1.0, "RPBE": 0.94, "range": "0.12 eV, 12% of their mean size (0.11 eV without RPBE)"}, "reaction_energy_eV": {"rev-vdW-DF2": 0.64, "r²SCAN+rVV10": 0.84, "optB88-vdW": 0.59, "RPBE": 0.48, "range": "0.36 eV, 56% of their mean size (0.25 eV without RPBE)", "signs": "agree"}, "rates": {"about": "By transition-state theory, at kT/h over the highest in free energy of the top and the two sides, with no tunnelling, diffusion or count of equivalent paths. Where two fragments meet, a constant is per site, and is to be multiplied by both coverages. The adsorbate's atoms vibrate harmonically on a rigid slab, with imaginary modes and those under 50 cm⁻¹ raised to that, which understates the entropy of what is loosely bound.", "°C": [200, 300, 400], "forward": {"rev-vdW-DF2_zero_point_change_to_the_top_eV": 0.0, "rev-vdW-DF2_prefactor_over_the_top_at_300_°C_per_s": "5.2e+12", "log10_rate_constant_per_s": {"rev-vdW-DF2": [2.6, 4.4, 5.7], "r²SCAN+rVV10": [1.4, 3.4, 4.8], "optB88-vdW": [2.1, 4.0, 5.3], "RPBE": [2.6, 4.4, 5.7], "range": [1.2, 1.0, 0.9], "range_without_RPBE": [1.2, 1.0, 0.9]}}, "backward": {"rev-vdW-DF2_zero_point_change_to_the_top_eV": -0.14, "rev-vdW-DF2_prefactor_over_the_top_at_300_°C_per_s": "5.3e+10", "log10_rate_constant_per_s": {"rev-vdW-DF2": [8.9, 9.2, 9.5], "r²SCAN+rVV10": [9.9, 10.0, 10.1], "optB88-vdW": [7.9, 8.4, 8.7], "RPBE": [7.3, 7.9, 8.3], "range": [2.6, 2.1, 1.8], "range_without_RPBE": [2.0, 1.6, 1.4]}}}, "in_rev-vdW-DF2": {"apart": {"Ta(CH3)*": "Ta to 5 Si and 2 Ta", "H*": "H to 1 Si and 1 Ta", "Ta*": "Ta to 5 Si and 2 Ta", "CH4*": "no bond to the slab"}, "along_the_path": {"before": {"eV_against_the_top_on_the_structures_mesh": -0.54, "parting_Ta1–C2_Å": 2.17, "forming_C2–H6_Å": 2.57, "bonded": "Ta to 5 Si and 2 Ta; H to 1 Si"}, "top": {"eV_against_the_top_on_the_structures_mesh": 0.0, "parting_Ta1–C2_Å": 2.29, "forming_C2–H6_Å": 1.58, "bonded": "Ta to 5 Si and 2 Ta"}, "after": {"eV_against_the_top_on_the_structures_mesh": -0.7, "parting_Ta1–C2_Å": 2.6, "forming_C2–H6_Å": 1.12, "bonded": "Ta to 5 Si and 2 Ta"}}, "at_the_top": {"bonds_to_the_slab_Å": {"Ta1–Si(s)": [2.54, 2.57, 2.6, 2.62, 2.77], "Ta1–Ta(s)": [3.16, 3.21]}, "own_bonds_Å": {"Ta1–C2": 2.29, "C2–H3": 1.11, "C2–H4": 1.1, "C2–H5": 1.1, "Ta1–H6": 1.85}, "bader_charge_e": 0.58, "bader_charges_e": {"Ta1": 0.96, "C2": -0.36, "H3": 0.01, "H4": 0.05, "H5": 0.04, "H6": -0.13}, "work_function_eV": {"clean": 4.94, "with_it": 4.43}, "d_band_centre_of_the_bonded_atoms_when_clean_eV": 0.62, "largest_move_of_a_slab_atom_Å": 0.29, "wavenumbers_cm-1": "1037i 70 86 98 124 153 160 383 434 708 836 1154 1351 1394 1649 2832 3001 3051", "structure_Å": "Ta1 0.00 0.00 0.84; C2 0.83 -0.49 2.92; H3 -0.20 -0.29 3.30; H4 1.03 -1.57 2.96; H5 1.52 0.04 3.58; H6 1.63 0.14 1.71; Si(s) -0.30 0.11 -1.68; Ta(s) 0.48 2.66 -0.79; Ta(s) -2.68 -0.80 -0.74; Si(s) 1.59 -1.40 -0.71; Si(s) 2.27 0.99 0.04; Si(s) -0.86 -2.49 -0.02; Si(s) -1.88 1.59 0.11"}}, "run_times": ["a search for a fragment's poses with the learned potential PET-MAD (92 atoms): 247 s on 16 vCPUs (AMD EPYC).", "a search for a step's saddles with the learned potential PET-MAD (93 atoms): 3,475 s on 16 vCPUs (AMD EPYC).", "rev-vdW-DF2 search for a saddle and its ends in our DFT code, with the learned potential PET-MAD choosing the steps (93 atoms): 2,356 s on 16 vCPUs (Intel Xeon).", "rev-vdW-DF2 relaxation of a slab in our DFT code (87 atoms): 36 s on 16 vCPUs (AMD EPYC).", "rev-vdW-DF2 single point on a slab in our DFT code, with a search for lower electronic states, 3 runs (87 to 93 atoms): 24 to 328 s each on 16 vCPUs (AMD EPYC).", "r²SCAN+rVV10 single point on a slab in our DFT code, with a search for lower electronic states, 2 runs (87 to 93 atoms): 135 to 212 s each on 16 vCPUs (AMD EPYC).", "optB88-vdW single point on a slab in our DFT code, with a search for lower electronic states, 2 runs (87 to 93 atoms): 43 to 90 s each on 16 vCPUs (AMD EPYC).", "RPBE single point on a slab in our DFT code, with a search for lower electronic states, 2 runs (87 to 93 atoms): 48 to 134 s each on 16 vCPUs (AMD EPYC, Intel Xeon).", "searches for saddles and their ends with a learned potential, and not DFT (93 atoms): 7 s on one shared H100.", "rev-vdW-DF2 force constants of an adsorbate by finite differences in our DFT code (93 atoms): 779 s on 16 vCPUs (AMD EPYC)."]}